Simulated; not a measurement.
{"formula": "Cs11LiMn4O16", "space_group": "I-42m", "property": "orbital make-up of the electronic states", "method": {"name": "r²SCAN+U (U = 1.7 eV on Mn), with Löwdin's projections of the states", "program": "our DFT code", "known_error": "In our tests on eleven compounds of Cr to Ni, VASP's U, which acts on other orbitals than our DFT code's, gave the d states 1 to 9 points more of the valence edge, in one made the lowest empty state another band's, and moved the d states' centre up by up to 0.4 eV and the anion's p down by up to 0.6 in the five where those were compared, while another choice of orbitals often changes a share by 10 to 60% of itself."}, "notes": ["Our DFT code projects the states on free atoms' orbitals, made orthogonal by Löwdin's method, and our own script averages over energy, so counts and shares are approximate.", "A shell's centre is the mean energy of the middle 80% of its filled states, over all its element's atoms, and its marks are the means around their 10% and 90% points. Its count includes its share of the bonds, so a formally empty shell has one too.", "What a shell has below the lowest energy that is counted, as in the 2s bands of N, O and F, is left out, so its count can be short.", "Energies are from the valence-band top, and states are counted down to −12 eV, or −17 for Cs 5p. A shell may have gaps between its marks, so its centre is a mean and needn't be a level. Weight in a distant band can pull a mark far out, and the centre too.", "The U lowers the filled states of the shell that it acts on and raises the empty ones, so these figures depend on its size.", "The shares of the highest filled and the lowest empty state are means over any states that are degenerate with them. Those within 0.3 eV can differ, since a flatter band nearby can outweigh that state.", "The rest of the states lies in shells that aren't named, such as most elements' outer s, or in no orbital, as between the atoms. Most metals' empty p shells aren't projected on, so their neighbours' counts and shares take in part of that weight.", "The empty d shell of Cs isn't projected on, so the other atoms' shares take in part of that weight.", "These states are calculated without spin–orbit coupling, which would split Cs 5p.", "The remaining notes are on the crystal's structure and ground state.", "In our tests on oxides, the gap in r²SCAN with a U missed measured ones by 0.5 eV on average, and was about as often too wide as too narrow.", "r²SCAN+U can choose the wrong magnetic order, or give one to a crystal that really has none."], "caution": "The crystal's structure or ground state is in some doubt; see the notes after the results.", "structure": {"cell": {"a": 8.332, "c": 19.775}, "sites": [["Cs", "2a", 0, 0, 0], ["Cs", "4c", 0, 0.5, 0], ["Cs", "4d", 0, 0.5, 0.25], ["Cs", "4e", 0, 0, 0.2064], ["Cs", "8i", 0.1862, 0.1862, 0.3796], ["Li", "2b", 0, 0, 0.5], ["Mn", "8i", 0.2454, 0.2454, 0.6171], ["O", "8i", 0.1518, 0.1518, 0.5506], ["O", "8i", 0.1725, 0.1725, 0.6911], ["O", "16j", 0.0541, 0.2863, 0.1155]], "relaxed_in": "r²SCAN+U (U = 1.7 eV on Mn)", "starting_structure": "a guess, made by putting other elements into another crystal's structure, and relaxing or resizing it with learned potentials"}, "values": {"filled_shells": {"Cs 5p": {"electrons_per_atom": 5.9, "centre_eV": -8.07, "lower_mark_eV": -8.7, "upper_mark_eV": -7.1}, "Mn 3d": {"electrons_per_atom": 4.8, "centre_eV": -4.13, "lower_mark_eV": -5.3, "upper_mark_eV": -0.9}, "O 2p": {"electrons_per_atom": 5.0, "centre_eV": -2.63, "lower_mark_eV": -4.5, "upper_mark_eV": -1.0}}, "shares_within_0.3_eV_of_the_valence_band_top_percent": {"O 2p": 63, "Mn 3d": 32, "the rest": 5}, "shares_within_0.3_eV_of_the_conduction_band_bottom_percent": {"Mn 3d": 50, "O 2p": 41, "the rest": 10}, "shares_of_the_highest_filled_state_percent": {"O 2p": 64, "Mn 3d": 31, "the rest": 4}, "shares_of_the_lowest_empty_state_percent": {"Mn 3d": 51, "O 2p": 38, "the rest": 12}}, "ground_state": {"method": "r²SCAN+U", "program": "our DFT code", "energy_above_hull_meV_per_atom": 5, "magnetic_order": "antiferromagnetic", "kind_of_order_is_decided_in_this_method": false}, "notes_on_the_results": {"notes": ["The highest energy at which Cs 5p holds most of the states is −7.24 eV, and the next band begins 1.90 eV above that.", "The remaining notes are on the crystal's structure and ground state.", "The magnetic order is undecided, since the lowest states are too close to rank with confidence.", "The gap depends on the order: in r²SCAN+U and on the same k-points, another state, with a net moment of 4.0 μB per formula unit, has a gap that is 0.10 eV narrower.", "The electrons with a U may settle in several states, and this is the lowest that a search found in this cell."]}, "run_times": {"this_property": ["Our DFT code, r²SCAN+U single point with density of states (32 atoms, 4×4×4 k-mesh, 8×8×8 k-mesh for the density of states, spin-polarised): 15 min on 16 vCPUs (Intel Xeon)."]}}